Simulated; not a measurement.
{"material": "Fm-3m Co₂FeAl(100) on Cmcm TiSi₂(010)", "family": "joints between two conductors", "design": {"substrate": "TiSi2 Cmcm", "film": "Co2FeAl", "fit": 1}, "method": "One abrupt interface between two stoichiometric slabs in vacuum, at 0 K, with the film strained to the substrate. Indices are on the axes of each space group's standard setting. Each crystal was relaxed beforehand in r²SCAN+rVV10 in VASP. The learned potential PET-MAD ranked its faces and endings, and with D3 chose the arrangement, and but for magnetic metals and some other magnets set the film's thinning and inner displacements and each slab's far face, which DFT holds as they are. r²SCAN+rVV10 in our DFT code (PAW, 480 eV, dipole correction) relaxed up to 6 Å on each side of the interface, and the same atoms of each slab alone, for up to three pairs of endings. The values are those of the pair with the highest work of separation less the cost of its two cuts, which is the potential's less what the bare slabs gain in DFT.", "check_against_measurements": {"summary": "The works were compared with published values for 30 pairs. The 6 pairs of solid elements, whose values rest on estimated surface energies, were 0.27 J/m² off (root mean square), but the 24 of a metal on a carbide, nitride or boride, mostly measured as liquid drops and then raised by 28% (the median by which the solid metals' calculated surface energies exceed their liquids' measured surface tensions), were 1.3 J/m² too high on average, and their differences hardly beat predicting none (1.15 against 1.26 J/m²). The work functions of 41 faces, nearly all of elements, were 0.31 eV off, and 0.11 eV too low on average. Works between other compounds, and the distance, are unchecked. About a fifth of the library was added after this comparison: most of its magnets, ordered alloys and semimetals, every crystal of over 24 atoms, and those with Pr, Nd or a noble gas.", "properties": {"work of separation": {"bar": "missed, with an error in a change of 1.18 J/m², against a bar of 0.45 and 1.44 for predicting no change", "least_change_taken_as_resolved": "1.45 J/m²"}, "contact potential": {"bar": "missed, with an error in a change of 0.41 eV, against a bar of 0.30 and 0.82 for predicting no change", "least_change_taken_as_resolved": "0.45 eV"}}}, "warnings": ["Nothing tests how far the two crystals would react in time, or whether this interface could be grown. Other faces, endings or oxygen contents can give very different values."], "substrate": {"formula": "TiSi2", "space_group": "Cmcm", "lattice_lengths_A": [3.522, 13.501, 3.563], "face": "(010)", "cells_in_the_ending": 1, "outer_planes_before_relaxing": "Si₂, Ti at 2.0 Å, Si at 2.6 Å", "on_the_relaxed_bare_face": "each element's outermost atom lies at a depth of 0.0 Å for Si and 2.1 Å for Ti", "bare_work_function_eV": 5.3}, "film": {"formula": "Co2FeAl", "space_group": "Fm-3m", "lattice_lengths_A": [5.644, 5.644, 5.644], "face": "(100)", "cells_in_the_ending": 1, "outer_planes_before_relaxing": "Co₂, FeAl at 1.4 Å, Co₂ at 2.8 Å", "on_the_relaxed_bare_face": "each element's outermost atom lies at a depth of 0.0 Å for Co, 1.5 Å for Al and 1.6 Å for Fe", "note": "The lattice lengths are the unstrained crystal's, and the bare levels the strained film's.", "bare_work_function_eV": 4.21}, "fit": "4 cells of Co₂FeAl(100) on 5 of TiSi₂(010), with [01-1] along [201], in 62.8 Å² and 140 atoms; the film is strained by −0.2% and −1.3% in the plane and +0.8% along its normal", "values": {"work_of_separation_J_per_m2": 4.68, "shortest_distance_across_A": 2.16, "contact_potential_eV": -1.09}, "standard_errors": {"work_of_separation_J_per_m2": 0.37, "contact_potential_eV": 0.81, "shortest_distance_across_A": 0.05}, "definitions": {"work_of_separation_J_per_m2": "The energy to part the interface into two relaxed slabs, with the film still strained.", "shortest_distance_across_A": "The shortest distance between an atom of the substrate and one of the film.", "contact_potential_eV": "The film's work function less the substrate's, on the bare faces that join.", "standard_errors": "Rough allowances for tied endings, a field in a slab, charge in r²SCAN's bands or a semimetal's gap on the k-mesh. They aren't statistical, and leave out the method's own error."}, "search": ["the learned potential PET-MAD, with D3's dispersion, relaxed 48 placings of 6 pairs of endings, and has a work of separation of 4.07 J/m² for this one", "TiSi₂ ends, before relaxing and in one cell of its face, in Si₂, Ti at 2.0 Å, Si at 2.6 Å", "Co₂FeAl ends, before relaxing and in one cell of its face, in Co₂, FeAl at 1.4 Å, Co₂ at 2.8 Å", "the potential has no spin, and was given Ni in place of Co and Cr in place of Fe", "in the search, ferromagnetic Co₂FeAl kept its bulk's structure throughout"], "other_endings": ["in the same DFT with TiSi₂ ending in Ti, Si at 0.6 Å, Si at 2.2 Å, Ti at 2.8 Å, which ranks 0.53 J/m² behind: contact potential +0.52 eV and work of separation 4.18 J/m², with a bare work function of 3.69 eV for TiSi₂ and Co–Ti nearest across (its joined cell's furthest atom, of Si, moved 1.29 Å; less sure, for a rearranged joined cell)", "in the same DFT with TiSi₂ ending in Si, Ti at 0.6 Å, Si₂ at 2.6 Å, which ranks 0.62 J/m² behind: contact potential −0.05 eV and work of separation 3.93 J/m², with a bare work function of 4.26 eV for TiSi₂ and Co–Si nearest across (its joined cell's furthest atom, of Si, moved 0.79 Å)", "another pair of endings ties with the first, in this ranking or in the potential's alone, so its values could have come first"], "bonding": "shortest distance across 2.16 Å (Co–Si, the film's atom first); contacts within 1.17 times their covalent radii and 0.7 Å of both atoms' shortest: Co–Si 38.2 per nm² at 2.16–2.57 Å, Fe–Si 3.2 per nm² at 2.75 Å", "structure": {"cell_A": [[-7.045, 3.563, 0.0], [-3.522, -7.127, 0.0], [0.0, 0.0, 40.32]], "symbols": "Ti Si Si Ti Si Si Ti Si Si Ti Si Si Ti Si Si Ti Si Si Ti Si Si Ti Si Si Ti Si Si Ti Si Si Ti Si Si Ti Si Si Ti Si Si Ti Si Si Ti Si Si Ti Si Si Ti Si Si Ti Si Si Ti Si Si Ti Si Si Fe Al Co Co Fe Al Co Co Fe Al Co Co Fe Al Co Co Fe Al Co Co Fe Al Co Co Fe Al Co Co Fe Al Co Co Fe Al Co Co Fe Al Co Co Fe Al Co Co Fe Al Co Co Fe Al Co Co Fe Al Co Co Fe Al Co Co Fe Al Co Co Fe Al Co Co Fe Al Co Co Fe Al Co Co Fe Al Co Co", "substrate_atoms": 60, "positions_from_the_learned_potential_A": [[-7.05, -2.67, 7.17], [-5.29, -0.89, 7.35], [-5.28, -2.67, 9.08], [-7.04, -0.89, 9.75], [-7.04, -2.67, 11.7], [-5.28, -0.89, 11.71], [-5.28, -2.67, 13.69], [-7.04, -0.89, 14.27], [-3.52, -2.67, 15.83], [-5.28, -0.88, 16.48], [-5.25, -2.73, 18.37], [-7.04, -0.89, 18.98], [-7.05, 0.89, 7.17], [-5.29, 2.67, 7.35], [-5.28, 0.89, 9.08], [-7.04, 2.67, 9.75], [-7.04, 0.89, 11.7], [-5.28, 2.67, 11.71], [-5.28, 0.89, 13.69], [-7.05, 2.67, 14.29], [-3.51, 0.89, 15.86], [-8.8, -4.45, 16.43], [-5.14, 0.94, 18.38], [-6.99, 2.53, 18.4], [-3.53, -2.67, 7.17], [-1.76, -0.89, 7.35], [-1.76, -2.67, 9.08], [-3.52, -0.89, 9.75], [-3.52, -2.67, 11.7], [-1.76, -0.89, 11.71], [-1.76, -2.67, 13.69], [-3.52, -0.89, 14.28], [-7.05, 0.88, 15.86], [-1.75, -0.89, 16.48], [-1.79, -2.61, 18.37], [-3.58, -0.93, 18.38], [-3.53, 0.89, 7.17], [-5.29, -4.45, 7.35], [-1.76, 0.89, 9.08], [-7.04, -4.46, 9.75], [-3.52, 0.89, 11.7], [-5.28, -4.45, 11.71], [-1.76, 0.89, 13.69], [-7.04, -4.45, 14.29], [-3.53, -6.23, 15.86], [-5.29, -4.46, 16.48], [-5.28, -6.23, 18.97], [-7.1, -4.31, 18.4], [-3.53, -6.24, 7.17], [-8.81, -0.89, 7.35], [-8.81, -2.67, 9.08], [-3.52, -4.46, 9.75], [-3.52, -6.24, 11.7], [-8.81, -0.89, 11.71], [-8.81, -2.67, 13.69], [-3.53, -4.46, 14.27], [-7.04, -2.66, 15.86], [-8.8, -0.9, 16.48], [-8.95, -2.73, 18.38], [-3.46, -4.42, 18.38], [-7.04, -0.89, 33.15], [-6.16, -3.56, 33.15], [-7.92, -2.67, 31.73], [-5.28, -1.78, 31.73], [-6.16, -3.56, 30.3], [-7.04, -0.89, 30.3], [-5.28, -1.78, 28.88], [-7.92, -2.67, 28.88], [-7.04, -0.89, 27.46], [-6.16, -3.56, 27.46], [-7.92, -2.67, 26.04], [-5.28, -1.78, 26.04], [-6.16, -3.56, 24.61], [-7.04, -0.89, 24.61], [-5.28, -1.78, 23.19], [-7.92, -2.67, 23.19], [-7.04, -0.89, 21.77], [-6.16, -3.56, 21.77], [-7.92, -2.67, 20.35], [-5.28, -1.78, 20.35], [-3.52, -2.67, 33.15], [-9.69, -1.78, 33.15], [-4.4, -4.45, 31.73], [-8.8, 0.0, 31.73], [-9.69, -1.78, 30.3], [-3.52, -2.67, 30.3], [-8.8, 0.0, 28.88], [-4.4, -4.45, 28.88], [-3.52, -2.67, 27.46], [-9.69, -1.78, 27.46], [-4.4, -4.45, 26.04], [-8.8, 0.0, 26.04], [-9.69, -1.78, 24.61], [-3.52, -2.67, 24.61], [-8.8, 0.0, 23.19], [-4.4, -4.45, 23.19], [-3.52, -2.67, 21.77], [-9.69, -1.78, 21.77], [-4.4, -4.45, 20.35], [-8.8, 0.0, 20.35], [-8.8, -4.45, 33.15], [-4.4, 0.0, 33.15], [-6.16, 0.89, 31.73], [-7.04, -5.34, 31.73], [-4.4, 0.0, 30.3], [-8.8, -4.45, 30.3], [-7.04, -5.34, 28.88], [-6.16, 0.89, 28.88], [-8.8, -4.45, 27.46], [-4.4, 0.0, 27.46], [-6.16, 0.89, 26.04], [-7.04, -5.34, 26.04], [-4.4, 0.0, 24.61], [-8.8, -4.45, 24.61], [-7.04, -5.34, 23.19], [-6.16, 0.89, 23.19], [-8.8, -4.45, 21.77], [-4.4, 0.0, 21.77], [-6.16, 0.89, 20.35], [-7.04, -5.34, 20.35], [-5.28, -6.23, 33.15], [-7.92, 1.78, 33.15], [-2.64, -0.89, 31.73], [-10.57, -3.56, 31.73], [-7.92, 1.78, 30.3], [-5.28, -6.23, 30.3], [-10.57, -3.56, 28.88], [-2.64, -0.89, 28.88], [-5.28, -6.23, 27.46], [-7.92, 1.78, 27.46], [-2.64, -0.89, 26.04], [-10.57, -3.56, 26.04], [-7.92, 1.78, 24.61], [-5.28, -6.23, 24.61], [-10.57, -3.56, 23.19], [-2.64, -0.89, 23.19], [-5.28, -6.23, 21.77], [-7.92, 1.78, 21.77], [-2.64, -0.89, 20.35], [-10.57, -3.56, 20.35]], "relaxed_positions_A": [[-7.05, -2.67, 7.17], [-5.29, -0.89, 7.35], [-5.28, -2.67, 9.08], [-7.04, -0.89, 9.75], [-7.04, -2.67, 11.7], [-5.28, -0.89, 11.71], [-5.28, -2.67, 13.69], [-7.04, -0.89, 14.28], [-3.52, -2.67, 15.88], [-5.28, -0.89, 16.48], [-5.25, -2.85, 18.46], [-7.04, -0.89, 18.94], [-7.05, 0.89, 7.17], [-5.29, 2.67, 7.35], [-5.28, 0.89, 9.08], [-7.04, 2.67, 9.75], [-7.04, 0.89, 11.7], [-5.28, 2.67, 11.71], [-5.28, 0.89, 13.69], [-7.05, 2.67, 14.28], [-3.51, 0.89, 15.87], [-8.81, -4.45, 16.36], [-5.1, 0.97, 18.37], [-6.96, 2.49, 18.38], [-3.53, -2.67, 7.17], [-1.76, -0.89, 7.35], [-1.76, -2.67, 9.08], [-3.52, -0.89, 9.75], [-3.52, -2.67, 11.7], [-1.76, -0.89, 11.71], [-1.76, -2.67, 13.69], [-3.52, -0.89, 14.28], [-7.05, 0.88, 15.87], [-1.76, -0.91, 16.47], [-1.8, -2.49, 18.46], [-3.7, -0.95, 18.47], [-3.53, 0.89, 7.17], [-5.29, -4.45, 7.35], [-1.76, 0.89, 9.08], [-7.04, -4.46, 9.75], [-3.52, 0.89, 11.7], [-5.28, -4.45, 11.71], [-1.76, 0.89, 13.69], [-7.04, -4.45, 14.28], [-3.54, -6.24, 15.87], [-5.29, -4.44, 16.47], [-5.28, -6.24, 18.96], [-7.13, -4.27, 18.38], [-3.53, -6.24, 7.17], [-8.81, -0.89, 7.35], [-8.81, -2.67, 9.08], [-3.52, -4.46, 9.75], [-3.52, -6.24, 11.7], [-8.81, -0.89, 11.71], [-8.81, -2.67, 13.69], [-3.52, -4.45, 14.28], [-7.04, -2.66, 15.87], [-8.81, -0.89, 16.48], [-8.99, -2.76, 18.37], [-3.34, -4.4, 18.47], [-7.04, -0.89, 33.08], [-6.16, -3.56, 33.08], [-7.93, -2.67, 31.65], [-5.28, -1.78, 31.65], [-6.16, -3.56, 30.23], [-7.04, -0.89, 30.23], [-5.28, -1.78, 28.81], [-7.93, -2.67, 28.81], [-7.04, -0.89, 27.39], [-6.16, -3.56, 27.39], [-7.93, -2.67, 25.96], [-5.28, -1.78, 25.96], [-6.16, -3.57, 24.54], [-7.04, -0.89, 24.54], [-5.28, -1.78, 23.11], [-7.91, -2.68, 23.09], [-7.04, -0.89, 21.7], [-6.16, -3.59, 21.7], [-7.77, -2.73, 20.18], [-5.25, -1.73, 20.3], [-3.52, -2.67, 33.08], [-9.69, -1.78, 33.08], [-4.4, -4.45, 31.65], [-8.81, 0.0, 31.65], [-9.69, -1.78, 30.23], [-3.52, -2.67, 30.23], [-8.81, 0.0, 28.81], [-4.4, -4.45, 28.81], [-3.52, -2.67, 27.39], [-9.69, -1.78, 27.39], [-4.4, -4.45, 25.96], [-8.81, 0.0, 25.96], [-9.68, -1.78, 24.54], [-3.52, -2.67, 24.55], [-8.8, -0.0, 23.11], [-4.4, -4.46, 23.12], [-3.52, -2.67, 21.73], [-9.66, -1.79, 21.69], [-4.46, -4.44, 20.31], [-8.84, -0.05, 20.3], [-8.81, -4.45, 33.08], [-4.4, 0.0, 33.08], [-6.16, 0.89, 31.65], [-7.04, -5.34, 31.65], [-4.4, 0.0, 30.23], [-8.81, -4.45, 30.23], [-7.04, -5.34, 28.81], [-6.16, 0.89, 28.81], [-8.81, -4.45, 27.39], [-4.4, 0.0, 27.39], [-6.16, 0.89, 25.96], [-7.04, -5.34, 25.96], [-4.41, 0.0, 24.54], [-8.81, -4.45, 24.54], [-7.05, -5.36, 23.09], [-6.18, 0.9, 23.09], [-8.81, -4.45, 21.66], [-4.43, 0.01, 21.69], [-6.32, 0.95, 20.18], [-7.1, -5.49, 20.19], [-5.28, -6.24, 33.08], [-7.93, 1.78, 33.08], [-2.64, -0.89, 31.65], [-10.57, -3.56, 31.65], [-7.93, 1.78, 30.23], [-5.28, -6.24, 30.23], [-10.57, -3.56, 28.81], [-2.64, -0.89, 28.81], [-5.28, -6.24, 27.39], [-7.93, 1.78, 27.39], [-2.64, -0.89, 25.96], [-10.57, -3.56, 25.96], [-7.92, 1.79, 24.54], [-5.28, -6.24, 24.54], [-10.56, -3.55, 23.09], [-2.64, -0.89, 23.12], [-5.28, -6.24, 21.71], [-7.92, 1.81, 21.7], [-2.59, -0.9, 20.31], [-10.51, -3.42, 20.19]], "largest_force_eV_per_A": 0.055}, "run_times": ["structure search with the learned potential PET-MAD and D3 (140 atoms): 176 s on 16 vCPUs (Intel Xeon).", "r²SCAN+rVV10 relaxation of a slab in our DFT code (140 atoms): 2,678 s on 16 vCPUs (Intel Xeon).", "r²SCAN+rVV10 single point of a slab in our DFT code, 2 runs (140 atoms): 318 to 518 s each on 60 vCPUs (Intel Xeon).", "r²SCAN+rVV10 relaxation of a slab in our DFT code, 6 runs (60 to 140 atoms): 41 to 1,902 s each on 16 vCPUs (AMD EPYC, Intel Xeon).", "r²SCAN+rVV10 single point of a slab in our DFT code, 5 runs (60 to 140 atoms): 23 to 508 s each on 16 vCPUs (AMD EPYC, Intel Xeon).", "r²SCAN+rVV10 single point of a slab in our DFT code, with no result as it stopped with an error, 4 runs: 305 to 671 s each on 16 vCPUs (AMD EPYC, Intel Xeon)."]}